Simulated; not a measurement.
{"formula": "Rb3CdF6", "space_group": "P2_1/c", "property": "electric field gradients and quadrupole couplings", "method": {"name": "r²SCAN", "program": "dft", "known_error": "In our tests on 74 crystals, none a known magnet or with a U, 83 quadrupole couplings lay typically 10% from the measured ones, but small ones can be far off, and in four salts with nearly degenerate d orbitals Fe's Mössbauer splittings were mostly 1.6 to 3 times too large."}, "notes": ["The gradients are for atoms at rest. Vzz is the tensor's principal value of largest size. A coupling is the size of eQVzz/h, for the isotope's tabulated quadrupole moment Q (Stone, IAEA, INDC(NDS)-0833, 2021). A site's number counts its element's sites in the structure's order.", "The gradients are those of the magnetic state, whose order, uneven filling of the orbitals or slight distortion can give a site a gradient or an asymmetry that the structure's symmetry forbids. Where it makes a site's atoms differ, the largest is given. An NQR line leaves out the hyperfine field of that order, which would split it.", "The remaining notes are on the crystal's structure and ground state.", "Without a U, r²SCAN can turn an insulating oxide or halide with moments into a metal.", "r²SCAN can give a metal moments that are too large, or that the real one lacks, and can choose the wrong order."], "caution": "Some of these results are doubtful; see the notes after them.", "values": {"sites": {"Rb1": {"Vzz_1e21_V_per_m2": -1.14, "asymmetry": 0.22, "Vzz_axis": "at 52° to its shortest bond (to F)", "isotope": "87Rb", "quadrupole_coupling_size_MHz": 3.67, "highest_NQR_line_MHz": 1.85}, "Rb2": {"Vzz_1e21_V_per_m2": -2.53, "asymmetry": 0.52, "Vzz_axis": "at 71° to its shortest bond (to F)", "isotope": "87Rb", "quadrupole_coupling_size_MHz": 8.17, "highest_NQR_line_MHz": 4.27}, "Cd": {"Vzz_1e21_V_per_m2": -0.96, "asymmetry": 0.58}, "F1": {"Vzz_1e21_V_per_m2": 12.2, "asymmetry": 0.06}, "F2": {"Vzz_1e21_V_per_m2": 11.1, "asymmetry": 0.08}, "F3": {"Vzz_1e21_V_per_m2": 12.3, "asymmetry": 0.02}}}, "structure": {"cell": {"a": 6.467, "b": 6.742, "c": 11.256, "beta": 125.13}, "sites": [["Rb", "2a", 0, 0, 0], ["Rb", "4e", 0.2322, 0.053, 0.7491], ["Cd", "2d", 0.5, 0, 0.5], ["F", "4e", 0.1909, 0.1783, 0.4561], ["F", "4e", 0.2655, 0.739, 0.4384], ["F", "4e", 0.3797, 0.0438, 0.2816]], "relaxed_in": "r²SCAN", "starting_structure": "a calculated one from the Alexandria database"}, "ground_state": {"method": "r²SCAN", "program": "dft", "energy_above_hull_meV_per_atom": 28, "magnetic_order": "ferromagnetic", "kind_of_order_is_decided_in_this_method": false}, "notes_on_the_results": {"notes": ["At Cd, F1, F2 and F3, a coarser mesh of k-points may change the gradient by up to a quarter, or by 0.04 × 10²¹ V/m² where it is small.", "The remaining notes are on the crystal's structure and ground state.", "The magnetic order is undecided, since the lowest states are too close to rank with confidence."]}, "run_times": {"this_property": ["r²SCAN single point with electric field gradients, 2 runs (20 atoms, spin-polarised): 71 s (240 k-points) and 3.7 min (480 k-points) on 16 vCPUs."]}}